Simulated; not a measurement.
{"formula": "Sr2Ru2Ge2N", "space_group": "C2/m", "property": "plasma frequency and Fermi velocity", "method": {"name": "r²SCAN", "program": "The DFT code and BoltzTraP2 26.3.1", "known_error": "In our tests on 28 metals, its plasma frequencies missed the measured ones by 13% in the median and were mostly too high, most of all in the magnets Fe and FeSn, at 1.7 and 2.6 times the measured."}, "notes": ["BoltzTraP2 interpolated the bands from 418 irreducible k-points. The sums over the Fermi surface are at 300 K, without spin–orbit coupling. The plasma frequency is Drude's, unscreened. All electrons are taken to have one mean free path λ, which isn't calculated. Correlations that make electrons heavier are left out."], "values": {"plasma_frequency_eV": 3.32, "rms_fermi_velocity_1e5_m_per_s": 4.73, "resistivity_times_mean_free_path_1e-16_ohm_m2": 23.2, "lowest_plasma_frequency_eV": 1.87, "highest_plasma_frequency_eV": 4.63, "resistivity_times_mean_free_path_along_best_axis_1e-16_ohm_m2": 12.5, "resistivity_times_mean_free_path_along_worst_axis_1e-16_ohm_m2": 63.2}, "structure": {"cell": {"a": 11.524, "b": 4.092, "c": 7.339, "beta": 125.4}, "sites": [["Sr", "4i", 0.4423, 0, 0.6986], ["Ru", "4i", 0.1832, 0, 0.0708], ["Ge", "4i", 0.1835, 0, 0.736], ["N", "2a", 0, 0, 0]], "relaxed_in": "r²SCAN", "starting_structure": "a calculated one from the Alexandria database"}, "ground_state": {"method": "r²SCAN", "program": "dft", "energy_above_hull_meV_per_atom": 0, "magnetic_order": "none"}, "notes_on_the_results": {"notes": ["The plasma frequency is 4.63 eV along b, 2.86 at 14° from the normal to the bc plane and 1.87 at 14° from c, with a root mean square of 3.32. On their own k-mesh, these sums have 0.38 states per eV and atom at the Fermi level.", "The resistivity times λ is 12.5 × 10⁻¹⁶ Ω m² along b, 30.3 at 15° from the normal to the bc plane and 63.2 at 15° from c, with a harmonic mean of 23.2."]}, "run_times": {"this_property": ["r²SCAN single point with band energies, 3 runs (7 atoms, 360 k-points): from 10 s (bands at 148 k-points) to 15 s (bands at 418 k-points) on 16 vCPUs (AMD EPYC), summing to 39 s.", "BoltzTraP2, band interpolation and Boltzmann transport, 2 runs (7 atoms, 4 bands): 3 s (148 irreducible k-points) and 4 s (418 irreducible k-points) on 4 vCPUs (AMD EPYC).", "Together these used 11 vCPU-minutes."]}}